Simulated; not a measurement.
{"formula": "SrCr2(SeO3)4", "space_group": "P2/m", "property": "band gap", "method": {"name": "HSE06, without phonons or spin–orbit coupling", "program": "dft", "known_error": "In our tests on 44 magnetic insulators of 3d metals, HSE06 missed the measured gap, mostly an edge of absorption, by 0.7 eV on average, and was usually too wide."}, "notes": ["Whether the gap is direct is judged in the zone of the magnetic cell, which is twice as large as the crystal's primitive cell and folds its bands.", "Excitations within a partly filled d shell can absorb light far below this gap.", "The remaining notes are on the crystal's structure and ground state.", "r²SCAN+U can choose the wrong magnetic order, or give one to a crystal that really has none."], "caution": "The crystal's structure or ground state is in some doubt; see the notes after the results.", "values": {"band_gap_eV": 4.7, "gap_type": "indirect", "least_direct_gap_eV": 4.76, "sizes_of_the_largest_moments_within_atomic_spheres_μB": {"Cr": 2.46}}, "structure": {"cell": {"a": 7.035, "b": 5.348, "c": 7.095, "beta": 91.46}, "sites": [["Sr", "1a", 0, 0, 0], ["Cr", "1c", 0, 0, 0.5], ["Cr", "1e", 0.5, 0.5, 0], ["Se", "2m", 0.4139, 0, 0.7778], ["Se", "2n", 0.2095, 0.5, 0.3951], ["O", "2m", 0.2705, 0, 0.5836], ["O", "2n", 0.4002, 0.5, 0.2577], ["O", "4o", 0.0726, 0.2555, 0.3087], ["O", "4o", 0.3184, 0.236, 0.912]], "relaxed_in": "r²SCAN+U (U = 1 eV on Cr)", "starting_structure": "a guess, made by putting other elements into another crystal's structure, and relaxing or resizing it with learned potentials"}, "ground_state": {"method": "r²SCAN+U", "program": "dft", "energy_above_hull_meV_per_atom": 0, "band_gap_eV": 3.26, "magnetic_order": "antiferromagnetic"}, "notes_on_the_results": {"notes": ["The remaining notes are on the crystal's structure and ground state.", "In rougher runs, whose k-points may differ, another magnetic order lies only 1.8 meV per Cr above the one that is given, and has a gap in r²SCAN+U that is about 0.4 eV narrower."]}, "run_times": {"this_property": ["HSE06 single point with band energies (38 atoms, 16 k-points, bands at 5 k-points, spin-polarised): 92 s on 32 vCPUs (AMD EPYC)."]}}